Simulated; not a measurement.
{"formula": "CuMg2IrO6", "space_group": "P1", "property": "magnetic ground state among collinear orders", "method": {"name": "r²SCAN", "program": "dft", "known_error": "On insulators without a U in our tests, it told rightly whether a magnet has a net moment or is an antiferromagnet in 124 of 135, missed measured ordered moments by 0.4 μB on average, and gave an order to 9 of 22 that really have none. Its competing phases and elements may have used any of our builds. Put on one zero, their energies agreed within 0.13 meV per atom in nine of ten, but about one magnetic run in fifty ended in another state."}, "notes": ["The moments are spins alone, and a site's is that within a sphere whose radius is about 0.4 of its atom's shortest bond. That holds only a third to three quarters of a 4d or 5d ion's spin.", "A label such as O4 counts that element's sites, in the structure's order.", "The values with spin–orbit coupling rest on a further run, with no atom moved and the spins started along c. All the others leave it out.", "The ground state's two gaps alone don't show whether spin–orbit coupling has inverted the bands.", "With spin–orbit coupling a gap in r²SCAN is usually too narrow, unless the bands are inverted, so it needn't be nearer the real one than the gap without.", "The magnetic orders were compared without spin–orbit coupling, which is strong on Ir, and can change which is lowest."], "caution": "Some of these results are doubtful; see the notes after them.", "values": {"magnetic_order": "antiferromagnetic", "kind_of_order_is_decided_in_this_method": false, "net_moment_μB_per_formula_unit": 0.0, "site_moments_μB": {"Cu": [0.63, -0.63], "Ir": [0.91, -0.91], "O4": [0.17, -0.17], "O6": [0.04, -0.04], "O1": [0.13, -0.13], "O5": [0.09, -0.09], "O3": [0.27, -0.27]}, "with_spin_orbit": {"sizes_of_spin_moments_μB": {"Cu": 0.63, "Ir": 0.84, "O": {"from": 0.03, "to": 0.25}}}, "without_it_on_the_same_k_points": {"sizes_of_spin_moments_μB": {"Cu": 0.63, "Ir": 0.91, "O": {"from": 0.02, "to": 0.27}}}, "list_of_orders": [{"order": "the ground state's order (spins opposed in 2/3 of the Cu–Ir pairs at 3.66 Å and 2/3 at 3.79 Å)", "energy_meV_per_magnetic_atom": -36}, {"order": "spins opposed in 1/3 of the Cu–Ir pairs at 3.66 Å and 1/3 at 3.79 Å (0.8 μB on Cu)", "energy_meV_per_magnetic_atom": -30}, {"order": "spins opposed in 2/3 of the Cu–Ir pairs at 3.66 Å and 1/3 at 3.79 Å", "energy_meV_per_magnetic_atom": -25}, {"order": "spins opposed in 1/3 of the Cu–Ir pairs at 3.66 Å and 2/3 at 3.79 Å", "energy_meV_per_magnetic_atom": -19.6}, {"order": "parallel spins (0.9 μB on Cu)", "energy_meV_per_magnetic_atom": 0}, {"order": "spins opposed in all of the Cu–Ir pairs at 3.66 Å and none at 3.79 Å", "energy_meV_per_magnetic_atom": 5.6}, {"order": "Cu opposed to Ir (spins opposed in all of the Cu–Ir pairs at 3.66 Å and all at 3.79 Å) (0.5 μB on Ir)", "energy_meV_per_magnetic_atom": 17.0}]}, "structure": {"cell": {"a": 5.017, "b": 5.126, "c": 5.34, "alpha": 62.77, "beta": 89.77, "gamma": 61.2}, "sites": [["Cu", "1a", 0, 0, 0], ["Mg", "1a", 0.2105, 0.5738, 0.6245], ["Mg", "1a", 0.7255, 0.5607, 0.1397], ["Ir", "1a", 0.5142, 0.9728, 0.5299], ["O", "1a", 0.1367, 0.0785, 0.3122], ["O", "1a", 0.3001, 0.0855, 0.8087], ["O", "1a", 0.4283, 0.4325, 0.3337], ["O", "1a", 0.6041, 0.507, 0.7991], ["O", "1a", 0.7914, 0.8103, 0.312], ["O", "1a", 0.9023, 0.7992, 0.8108]], "relaxed_in": "r²SCAN", "starting_structure": "a calculated one from the Alexandria database"}, "ground_state": {"method": "r²SCAN", "program": "dft", "energy_above_hull_meV_per_atom": 46}, "notes_on_the_results": {"notes": ["By their coarse meshes of k-points, the list's energies can be several meV off.", "The crystal's relaxation began in space group R3 with 10 atoms in the primitive cell, and didn't keep that symmetry.", "The magnetic order is undecided, since the states that were compared may fill their orbitals differently. The values are for the one that ends lowest. Spins are opposed in all of the Cu–Ir pairs at 3.60 Å and in all at 3.73 Å. The spins form alternating (012) layers, 2.7 Å apart.", "This is the lowest state found from nine collinear starts. The list's distances and energies, per Cu or Ir atom, are from rougher runs with fewer k-points, on the structure relaxed from parallel spins. With the two compared states relaxed and with the full k-points, this state lies 80 meV per Cu or Ir atom below parallel spins. The list leaves out further states, from +5.3 up. In the list, the states at −30, −25, −19.6, 0, +5.6 and +17.0 are metals.", "This order ends lower than in the list, after a relaxation that strains the crystal by up to 3.5% and shifts atoms by up to 0.11 Å.", "This order drops a symmetry axis through the Cu and Ir ions, whose partly filled d level can then take a filling of its orbitals that parallel spins may have missed. So its difference from parallel spins may not be a coupling of the spins, and the order is in doubt.", "Without a U, the gap in r²SCAN of a compound with moments on an open d shell can be several times too narrow."]}}